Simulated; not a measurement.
{"formula": "La2PdAl7", "space_group": "P-4m2", "property": "orbital make-up of the electronic states", "method": {"name": "r²SCAN, with Löwdin's projections of the states", "program": "our DFT code", "known_error": "In our tests on 61 crystals, our DFT code and VASP agreed within 0.05 eV on a centre and 1 point on a share nine times in ten, but another choice of orbitals often changes a share by 10 to 60% of itself, and typically moves a centre by 0.1 eV, or by 0.3 for an early metal's d and 0.7 for a metal's p."}, "notes": ["Our DFT code projects the states on free atoms' orbitals, made orthogonal by Löwdin's method, and our own script averages over energy, so counts and shares are approximate.", "A shell's centre is the mean energy of the middle 80% of its filled states, over all its element's atoms, and its marks are the means around their 10% and 90% points. Its count includes its share of the bonds, so a formally empty shell has one too.", "Energies are from the Fermi level, and states are counted down to −12 eV, or −17 for La 5d and Al 3p. A shell may have gaps between its marks, so its centre is a mean and needn't be a level. Weight in a distant band can pull a mark far out, and the centre too.", "Densities of states are of both spins, and are converged to about 5%, except beside narrow peaks and in dips. Those at the Fermi level are averaged over about 0.1 eV, so beside a steep edge they take in its tail.", "The rest of the states lies in shells that aren't named, such as most elements' outer s, or in no orbital, as between the atoms. Most metals' empty p shells aren't projected on, so their neighbours' counts and shares take in part of that weight.", "The d shell of La is wide enough to take in part of the neighbours' states, so its weight in the filled states and at the Fermi level can be too high.", "The f shell of La is empty in the free atom, so its count is mixed in from other states, and its weight in the filled states and at the Fermi level depends much on the projection."], "structure": {"cell": {"a": 4.334, "c": 11.001}, "sites": [["La", "2g", 0, 0.5, 0.25], ["Pd", "1a", 0, 0, 0], ["Al", "1b", 0.5, 0.5, 0], ["Al", "1c", 0.5, 0.5, 0.5], ["Al", "1d", 0, 0, 0.5], ["Al", "2g", 0, 0.5, 0.641], ["Al", "2g", 0, 0.5, 0.8757]], "relaxed_in": "r²SCAN", "starting_structure": "a calculated one from the Alexandria database"}, "values": {"filled_shells": {"La 5d": {"electrons_per_atom": 2.3, "centre_eV": -2.2, "lower_mark_eV": -6.1, "upper_mark_eV": -0.4}, "La 4f": {"electrons_per_atom": 0.1, "centre_eV": -1.67, "lower_mark_eV": -4.5, "upper_mark_eV": -0.2}, "Pd 4d": {"electrons_per_atom": 9.3, "centre_eV": -3.41, "lower_mark_eV": -4.6, "upper_mark_eV": -1.9}, "Al 3p": {"electrons_per_atom": 2.1, "centre_eV": -3.12, "lower_mark_eV": -6.9, "upper_mark_eV": -0.8}}, "states_at_the_fermi_level_per_eV_per_atom": 0.32, "mean_states_per_eV_per_atom_in_ranges_from_the_fermi_level": {"−1.5 to 0 eV": 0.44, "−0.3 to 0 eV": 0.33, "0 to 0.3 eV": 0.28, "0 to 1.5 eV": 0.5}, "shares_at_the_fermi_level_percent": {"Al 3p": 45, "La 5d": 34, "Pd 4d": 5, "La 4f": 5, "the rest": 11}, "states_at_the_fermi_level_per_eV_per_atom_of_its_element": {"La 5d": 0.54, "La 4f": 0.081, "Pd 4d": 0.17, "Al 3p": 0.21}}, "ground_state": {"method": "r²SCAN", "program": "our DFT code", "energy_above_hull_meV_per_atom": 54, "magnetic_order": "none"}, "notes_on_the_results": {"notes": ["Within 1.5 eV of the Fermi level the density of states, per eV and atom and averaged over about 0.1 eV, is highest (0.87) at the upper end of that range. Within 1.5 eV of the Fermi level it is lowest (0.18) at +0.35 eV.", "The remaining notes are on the crystal's structure and ground state.", "The crystal lies 54 meV per atom above another structure of this formula, one built by analogy with a form of La₂NiAl₇, in space group I4_1md."]}, "run_times": {"this_property": ["Our DFT code, r²SCAN single point with density of states (10 atoms, 256 k-points, 1,350-point k-mesh for the density of states): 19 s on 16 vCPUs (AMD EPYC)."]}}